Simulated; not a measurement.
{"formula": "HgCdS2", "space_group": "R3m", "property": "band gap", "method": {"name": "HSE06, without phonons or spin–orbit coupling, but for the values that name the coupling", "program": "dft", "known_error": "In our tests on 150 semiconductors to which it gave 1 to 4 eV, HSE06 missed the measured gap by 0.3 eV on average, and was up to about 1 eV too narrow in ionic ones."}, "notes": ["The change that spin–orbit coupling makes to the gap is from HSE06 made self-consistent with it."], "structure": {"cell": {"a": 4.156, "c": 20.303}, "sites": [["Hg", "3a", 0, 0, 0], ["Cd", "3a", 0, 0, 0.4991], ["S", "3a", 0, 0, 0.1258], ["S", "3a", 0, 0, 0.624]], "relaxed_in": "r²SCAN+rVV10", "starting_structure": "a calculated one from the Alexandria database"}, "values": {"band_gap_eV": 1.12, "gap_type": "direct", "valence_top_at": "Γ", "conduction_bottom_at": "Γ", "least_direct_gap_eV": 1.12, "band_gap_with_spin_orbit_eV": 1.1, "least_direct_gap_with_spin_orbit_eV": 1.1}, "ground_state": {"method": "r²SCAN+rVV10", "program": "dft", "energy_above_hull_meV_per_atom": 25, "band_gap_eV": 0.49, "band_gap_with_spin_orbit_eV": 0.46, "magnetic_order": "none"}, "run_times": {"this_property": ["HSE06 single point with band energies (4 atoms, 196 k-points, bands at 1 k-point): 23 s on 16 vCPUs (AMD EPYC).", "HSE06 single point (4 atoms, 32 k-points): 6 s on 16 vCPUs (AMD EPYC).", "HSE06+SOC single point (4 atoms, 32 k-points): 21 s on 16 vCPUs (AMD EPYC).", "Together these used 13 vCPU-minutes."]}}